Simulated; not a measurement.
{"formula": "C6H24Br2N4O2", "space_group": "P2_1/c", "property": "effective masses", "method": {"name": "r²SCAN+rVV10 without spin–orbit coupling or phonons, as the bare bands' conductivity masses, averaged over each edge's carriers at 300 K", "program": "The DFT code and BoltzTraP2 26.3.1", "known_error": "We have no test on crystals of molecules, whose masses depend strongly on the functional, and whose real carriers often hop as small polarons."}, "notes": ["A carrier's mass is the harmonic mean over directions.", "The distance to the next band is the least at one k-point, among the states within 0.1 eV of the edge.", "Coordinates of k are in the reciprocal axes of the conventional cell.", "The remaining notes are on the crystal's structure and ground state.", "In a crystal of molecules, the gap in r²SCAN+rVV10 was typically 35 to 45% narrower than by G₀W₀ in our tests."], "structure": {"cell": {"a": 4.596, "b": 10.77, "c": 13.252, "beta": 91.74}, "sites": [["C", "4e", 0.0824, 0.1027, 0.3126], ["C", "4e", 0.0969, 0.5123, 0.4558], ["C", "4e", 0.1026, 0.5707, 0.2804], ["H", "4e", -0.011, 0.6503, 0.0377], ["H", "4e", 0.1962, 0.1235, 0.1183], ["H", "4e", 0.2231, 0.0253, 0.3355], ["H", "4e", 0.2153, 0.1851, 0.3004], ["H", "4e", 0.2227, 0.071, 0.9383], ["H", "4e", 0.242, 0.5562, 0.0874], ["H", "4e", 0.2541, 0.5863, 0.4752], ["H", "4e", 0.2298, 0.0128, 0.7656], ["H", "4e", 0.2384, 0.7093, 0.1222], ["H", "4e", 0.2559, 0.6466, 0.2978], ["H", "4e", 0.2819, 0.5814, 0.6613], ["H", "4e", 0.4268, 0.6643, 0.7482], ["O", "4e", 0.384, 0.6632, 0.6758], ["N", "4e", 0.0809, 0.0449, 0.134], ["N", "4e", 0.1112, 0.6312, 0.1028], ["Br", "4e", 0.3925, 0.1625, 0.5809]], "relaxed_in": "r²SCAN+rVV10", "starting_structure": "a measured one from the Crystallography Open Database"}, "values": {"electron_mass_mₑ": 0.96, "electron_masses_by_direction_mₑ": {"at 2° from a": 0.69, "along b": 0.91, "at 2° from the normal to the ab plane": 1.7}, "electron_density_of_states_mass_mₑ": 1.1, "effective_density_of_conduction_states_at_300_K_per_cm3": 2.7e+19, "conduction_bottom_at": "Γ", "distance_to_the_next_conduction_band_eV": 0.07, "hole_mass_mₑ": 2.7, "hole_masses_by_direction_mₑ": {"along b": 1.6, "at 4° from a": 2.5, "at 4° from the normal to the ab plane": 12}, "hole_density_of_states_mass_mₑ": 2.8, "effective_density_of_valence_states_at_300_K_per_cm3": 1.2e+20, "valence_top_at": "zone-boundary point k = (0.5, 0, 0)", "distance_to_the_next_valence_band_eV": 0.0}, "ground_state": {"method": "r²SCAN+rVV10", "program": "dft", "energy_above_hull_meV_per_atom": 80, "magnetic_order": "none"}, "run_times": {"this_property": ["r²SCAN+rVV10 single point with band energies, 7 runs (76 atoms, 16 k-points): from 11 s (bands at 1 k-point) to 79 s (bands at 320 k-points) on 16 vCPUs, summing to 4.4 min.", "BoltzTraP2, band interpolation and Boltzmann transport (76 atoms, 6 bands, 513 irreducible k-points): 13 s on 4 vCPUs (AMD EPYC).", "Together these used 72 vCPU-minutes."]}}